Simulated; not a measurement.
{"formula": "Na2InUCl8", "space_group": "P2/m", "property": "band gap", "method": {"name": "HSE06, without phonons or spin–orbit coupling", "program": "dft", "known_error": "We have no test on such magnets, and in our tests on four magnetic dioxides of actinides HSE06 missed the measured gap by 0.3 eV on average."}, "notes": ["The least direct gap is taken within one spin.", "Spin–orbit coupling, which is left out, splits a partly filled f shell, and may change this gap markedly.", "Coordinates of k are in the reciprocal axes of the conventional cell.", "The remaining notes are on the crystal's structure and ground state.", "The ground state's moments on uranium are the spins alone, without the orbital moments that spin–orbit coupling brings. The real moments on uranium, and their order, may be quite different, or they may vanish.", "r²SCAN+U can choose the wrong magnetic order, or give one to a crystal that really has none."], "caution": "The crystal's structure or ground state is in some doubt; see the notes after the results.", "values": {"band_gap_eV": 1.47, "gap_type": "indirect, but nearly direct", "valence_top_at": "zone-boundary point k = (0, 0.5, 0.5)", "conduction_bottom_at": "Γ", "least_direct_gap_eV": 1.48, "least_direct_gap_at": "Γ", "band_gap_with_spin_orbit_eV": null, "sizes_of_the_largest_moments_within_atomic_spheres_μB": {"U": 2.68}}, "structure": {"cell": {"a": 6.271, "b": 8.212, "c": 6.45, "beta": 92.72}, "sites": [["Na", "2i", 0, 0.2412, 0], ["In", "1g", 0.5, 0, 0.5], ["U", "1h", 0.5, 0.5, 0.5], ["Cl", "2m", 0.2563, 0, 0.1883], ["Cl", "2n", 0.2305, 0.5, 0.1595], ["Cl", "4o", 0.2769, 0.2312, 0.6571]], "relaxed_in": "r²SCAN+U (U = 1 eV on uranium)", "starting_structure": "a calculated one from the Alexandria database"}, "ground_state": {"method": "r²SCAN+U", "program": "dft", "energy_above_hull_meV_per_atom": 53, "band_gap_eV": 0.88, "band_gap_with_spin_orbit_eV": 0.63, "magnetic_order": "ferromagnetic", "kind_of_order_is_decided_in_this_method": false}, "notes_on_the_results": {"notes": ["Both edges belong to the majority spin.", "HSE06 with spin–orbit coupling isn't set up here for magnets. The change that the coupling makes in r²SCAN+U would leave a gap of 1.22 eV, but what it does to this partly filled shell there needn't hold in HSE06.", "The remaining notes are on the crystal's structure and ground state.", "The crystal's relaxation moved far from the starting structure.", "The magnetic order is undecided, since the lowest states are too close to rank with confidence.", "The gap depends on the order: in r²SCAN+U and on the same k-points, another state, with opposed spins and no net moment, has a gap that is 0.05 eV wider."]}, "run_times": {"this_property": ["HSE06 single point with band energies, 2 runs (12 atoms, 24 k-points, bands at 7 k-points, spin-polarised): 3.0 to 5.5 min each on 16 vCPUs (Intel Xeon).", "PBEsol+U single point, 2 runs (12 atoms, 8 k-points, spin-polarised): 18 to 50 s each on 4 vCPUs.", "PBEsol+U search for the lowest filling of the orbitals (12 atoms, 8 k-points, spin-polarised, light settings): 70 s on 4 vCPUs (AMD EPYC).", "Together these used 2.4 vCPU-hours."]}}